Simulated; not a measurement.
{"formula": "C12H26N2O10", "space_group": "P-1", "property": "Bader charges", "method": {"name": "r²SCAN+rVV10, with Bader's analysis of the density", "program": "our DFT code", "known_error": "In our tests on over 100 crystals, our DFT code's and VASP's mean charges of an element differed by 0.01 e in the median, and by about 0.3 e at most, in perchlorates, where our DFT code's match a calculation with all the electrons."}, "notes": ["Sites are numbered by element in the order of the structure's list, and are given only where an element's atoms differ by 0.05 e or more.", "A Bader charge is not an oxidation state: in a salt it's usually smaller, and in an alloy it also counts how the atoms share the space.", "Our own script averages the atoms' charges, and gives any maximum of the density on a bond between two like atoms of a non-metal or metalloid to those atoms.", "The remaining notes are on the crystal's structure and ground state.", "The gap in r²SCAN+rVV10 is typically 20 to 30% too narrow, by our tests."], "structure": {"cell": {"a": 5.628, "b": 8.086, "c": 9.056, "alpha": 87.4, "beta": 73.59, "gamma": 83.38}, "sites": [["C", "2i", 0.0851, 0.2578, 0.4169], ["C", "2i", 0.1155, 0.4463, 0.0075], ["C", "2i", 0.1154, 0.9491, 0.0114], ["C", "2i", 0.167, 0.7047, 0.4697], ["C", "2i", 0.2727, 0.3662, 0.858], ["C", "2i", 0.2933, 0.8843, 0.8625], ["H", "2i", 0.0671, 0.8445, 0.0911], ["H", "2i", 0.0765, 0.1671, 0.334], ["H", "2i", 0.066, 0.3479, 0.0942], ["H", "2i", 0.1501, 0.3699, 0.3552], ["H", "2i", 0.1552, 0.6226, 0.3796], ["H", "2i", 0.2175, 0.0232, 0.0659], ["H", "2i", 0.2341, 0.5187, 0.051], ["H", "2i", 0.2203, 0.074, 0.5477], ["H", "2i", 0.2822, 0.2634, 0.5821], ["H", "2i", 0.2918, 0.639, 0.5321], ["H", "2i", 0.3676, 0.827, 0.3004], ["H", "2i", 0.4444, 0.1584, 0.4189], ["H", "2i", 0.5014, 0.7621, 0.9867], ["O", "2i", 0.2171, 0.3998, 0.736], ["O", "2i", 0.2532, 0.8563, 0.4023], ["O", "2i", 0.2636, 0.9235, 0.7359], ["O", "2i", 0.4602, 0.2631, 0.8673], ["O", "2i", 0.4858, 0.7819, 0.8728], ["N", "2i", 0.2711, 0.1849, 0.4965]], "relaxed_in": "r²SCAN+rVV10", "starting_structure": "a measured one from the Crystallography Open Database"}, "values": {"mean_charges_e": {"C": 0.7, "H": 0.25, "O": -1.26, "N": -1.15}, "charges_of_unlike_sites_e": {"C1": 0.31, "C2": 0.0, "C3": 0.0, "C4": 0.53, "C5": 1.7, "C6": 1.68, "H1": 0.06, "H2": 0.08, "H3": 0.04, "H4": 0.06, "H5": 0.03, "H6": 0.07, "H7": 0.05, "H8": 0.5, "H9": 0.52, "H10": 0.03, "H11": 0.63, "H12": 0.5, "H13": 0.66, "O1": -1.28, "O2": -1.2, "O3": -1.26, "O4": -1.28, "O5": -1.26}, "mean_basin_volumes_Å3": {"C": 6.8, "H": 4.6, "O": 16.4, "N": 12.3}}, "ground_state": {"method": "r²SCAN+rVV10", "program": "our DFT code", "energy_above_hull_meV_per_atom": 107, "magnetic_order": "none"}, "run_times": {"this_property": ["Our DFT code, r²SCAN+rVV10 single point with Bader charges (50 atoms, 112 k-points): 26 s on 16 vCPUs (AMD EPYC)."]}}